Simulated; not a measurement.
{"material": "amorphous SiO₂/largely crystalline HfO₂ with an oxide layer of 75% Ge and 25% Sr", "family": "dipole layers between amorphous silica and largely crystalline hafnia", "design": {"dopant": "Ge", "codopant": "Sr", "share": 25}, "added_cations_1e14_per_cm2": {"Ge": 5.44, "Sr": 1.81}, "method": "Learned potentials made this structure. NEP89 quenched the two films, and PET-MAD relaxed them, and then, with every mass set to 25 u, melted the middle of the stack at 5000 K, held it at 3200 K for 4.5 ps, cooled it to 1400 K in 9 ps and then to 100 K, and relaxed it. r²SCAN at 500 eV (PAW, Γ point, dipole correction) then relaxed it for up to 12 steps, towards 0.12 eV/Å. Atoms tagged 0 stayed where the potentials put them, and those tagged 2 moved as one body. The undoped stacks' and crystalline oxides' values were calculated beforehand in the DFT code, with the same PAW files. A threshold shift is the vacuum step of a blank, which is the same stack with a layer of HfO₂, less this stack's.", "check_against_measurements": "This method missed its check: for six elements, differences between mean shifts were 0.32 V off, where 0.25 was allowed and predicting no change gives 0.44. That supports a large change's direction, and not its size. The other quantities are unchecked. No measured shift was compared for Ge. Measured with Sr alone, in other stacks: the most negative of five caps of unknown dose (Kirsch et al., Applied Physics Letters, 2008), whose shifts were 0.25 to 0.6 V in size (Sivasubramani et al., VLSI Symposium 2007).", "limits": "There is no silicon channel, gate metal or fixed charge, and the layer was put at the interface by hand. The potentials have no explicit long-range electrostatics. PET-MAD's energies favour large dipoles more than r²SCAN's do, so it probably exaggerates differences between layers. The slab's free faces can set its gap. The melt's height is fixed by an assumed volume for each oxide, which the added thickness mostly repeats.", "note": "This is one small glass. Its step scatters from glass to glass by 0.6 to 1.2 V, depending on the layer, so only the mean of many is a prediction. A state's shares are as the DFT code divides it among the atoms, and another division would give other shares.", "zero_of_the_shifts": "The blank only adds HfO₂ to HfO₂, which should shift nothing, yet its vacuum step lies 0.26 ± 0.05 V from that of the stack with no layer, for an unknown cause. So the zero of these shifts is unsure by about that much, and those from the blank were mostly more negative than the measured ones.", "threshold_shift_of_all_cells_V": {"mean": -0.5, "standard_error": 0.07, "cells": 128, "mean_from_the_stack_with_no_layer": -0.235}, "r2SCAN": {"vacuum_step_hafnia_less_silica_eV": -0.427, "slab_gap_eV": 3.722, "highest_filled_state_shares": {"O": 0.94, "Si": 0.0, "Hf": 0.05, "Sr": 0.0, "Ge": 0.01}, "lowest_empty_state_shares": {"O": 0.58, "Si": 0.07, "Hf": 0.18, "Sr": 0.02, "Ge": 0.15}, "threshold_shift_V": -1.158, "largest_force_left_eV_per_angstrom": 0.114, "dopants": {"Ge": {"effective_coordination_number": 4.27, "oxygen_bond_angstrom": 1.785, "share_of_its_oxygens_on_Si": 0.26, "share_of_its_oxygens_on_Hf": 0.65}, "Sr": {"effective_coordination_number": 4.46, "oxygen_bond_angstrom": 2.462, "share_of_its_oxygens_on_Si": 0.44, "share_of_its_oxygens_on_Hf": 0.56}}, "Si_O_Si_bridges": 43, "oxygens_on_one_Si": 9, "O_O_bonds": 0}, "structure_from_the_learned_potentials": {"cell_angstrom": [10.5, 10.5, 29.0], "elements": "O O Si O O O O Si O O O Si O O O Si O Si Si O O O O O O O Si O Si Si O O O Si O O Si O Si O Si O O O O Si O O Si O Si O O O O Si O O Si O O Si Si O O Si Si O Si Si O O O Hf O Hf O Hf Hf Hf Hf Hf O O O O O Hf O O O O O O O Hf O Hf O Hf O Hf O O Hf O Hf O Hf O O O Hf O O O O Hf O O O O O Hf O Hf Hf O O O Hf O Hf O O O O Hf O Hf O O O O O Sr O O O Ge O O O Ge Ge Sr O Ge O O O O Ge O Ge O", "tags": "0111011001111001111101001101100101010000011001100000110001111011000011011112221212222212111212112221222111221211112221221212112112111111222221211111111111111111111111", "positions_angstrom": [[8.967, 6.445, 8.184], [9.164, 0.285, 13.278], [2.222, 4.411, 11.884], [4.626, 6.851, 9.737], [9.405, 0.626, 8.07], [8.291, 5.986, 12.6], [9.272, 5.063, 10.317], [9.169, 3.607, 6.315], [5.308, 5.463, 5.356], [4.282, 1.789, 14.282], [7.864, 8.756, 12.239], [6.652, 8.298, 11.393], [2.994, 8.18, 11.612], [7.286, 8.563, 7.947], [1.901, 3.538, 7.596], [10.372, 0.65, 12.196], [1.034, 9.957, 12.014], [2.088, 4.376, 8.964], [8.923, 0.117, 9.494], [2.569, 9.761, 9.698], [4.008, 9.13, 7.436], [3.712, 4.596, 9.029], [6.119, 5.39, 7.788], [0.86, 5.498, 8.857], [5.8, 9.501, 10.611], [6.899, 4.37, 10.876], [3.455, 10.267, 8.432], [5.612, 3.62, 12.95], [2.517, 9.695, 11.313], [6.698, 5.622, 6.237], [3.082, 10.198, 5.274], [9.712, 0.784, 10.716], [2.336, 0.606, 7.608], [7.71, 1.058, 13.544], [7.866, 4.524, 5.89], [0.927, 4.685, 12.88], [9.377, 0.523, 6.443], [7.292, 7.122, 5.881], [1.704, 3.716, 5.994], [3.676, 7.601, 5.141], [1.979, 0.696, 6.013], [6.289, 0.221, 13.239], [5.471, 7.343, 12.026], [3.804, 6.419, 7.32], [4.608, 0.813, 8.954], [4.26, 3.366, 13.771], [7.372, 0.567, 9.458], [8.884, 2.026, 5.99], [8.414, 7.812, 8.858], [9.402, 3.874, 7.9], [4.685, 5.792, 8.512], [0.396, 0.261, 5.865], [1.79, 3.781, 10.449], [3.066, 3.314, 12.694], [2.661, 4.949, 5.431], [9.754, 5.168, 8.805], [0.123, 4.007, 5.632], [1.494, 8.047, 15.129], [6.534, 3.057, 11.773], [3.209, 5.692, 11.702], [7.497, 7.125, 10.217], [7.172, 8.71, 6.313], [7.978, 5.578, 11.144], [5.758, 1.886, 10.949], [8.358, 9.813, 5.944], [4.127, 9.036, 5.82], [3.829, 6.07, 5.738], [2.122, 2.226, 5.437], [4.058, 7.004, 11.275], [5.854, 0.55, 10.015], [5.762, 9.239, 5.647], [9.283, 8.987, 9.508], [7.088, 4.447, 20.148], [5.784, 3.175, 18.964], [1.266, 0.216, 15.304], [3.913, 9.39, 22.325], [0.412, 5.509, 23.804], [2.16, 1.554, 23.428], [3.916, 4.846, 16.835], [7.408, 4.146, 22.335], [5.744, 6.171, 19.817], [2.161, 6.806, 23.433], [9.151, 5.557, 21.853], [7.413, 7.954, 23.859], [9.149, 0.306, 21.841], [0.411, 7.952, 23.855], [3.764, 9.698, 19.929], [0.411, 4.143, 22.33], [0.74, 9.671, 20.192], [1.611, 8.382, 17.969], [7.214, 1.649, 19.754], [5.664, 8.276, 22.044], [9.929, 7.128, 17.974], [2.16, 5.556, 21.849], [0.415, 4.399, 20.221], [1.17, 6.782, 16.686], [7.408, 2.701, 23.857], [7.41, 9.392, 22.325], [9.157, 3.03, 22.041], [9.35, 5.651, 19.64], [9.16, 8.276, 22.041], [0.41, 9.391, 22.326], [7.405, 0.259, 23.799], [1.951, 5.112, 17.732], [7.607, 8.401, 18.173], [9.368, 9.556, 18.485], [9.156, 1.556, 23.427], [5.659, 3.03, 22.043], [2.086, 0.839, 19.773], [5.662, 5.558, 21.851], [4.521, 1.624, 19.523], [7.518, 9.601, 20.255], [0.778, 1.759, 16.407], [3.601, 6.826, 19.678], [3.912, 0.256, 23.798], [2.162, 3.027, 22.038], [0.411, 2.7, 23.85], [9.023, 0.75, 19.694], [5.658, 0.307, 21.839], [3.911, 7.951, 23.855], [9.808, 2.683, 14.976], [2.161, 8.277, 22.041], [5.493, 5.207, 18.107], [5.662, 6.805, 23.437], [3.778, 9.538, 14.152], [2.209, 5.354, 19.793], [5.659, 1.552, 23.428], [6.815, 2.653, 17.362], [3.921, 4.304, 20.2], [0.403, 0.259, 23.798], [5.765, 0.072, 19.703], [8.99, 4.756, 17.916], [3.718, 8.297, 18.238], [6.514, 10.11, 17.852], [9.41, 1.81, 17.312], [0.276, 1.639, 19.977], [7.408, 5.51, 23.815], [9.16, 6.807, 23.437], [3.908, 2.699, 23.857], [3.911, 4.143, 22.332], [2.158, 0.304, 21.845], [7.796, 2.316, 12.495], [3.911, 5.509, 23.807], [3.378, 6.912, 16.766], [7.663, 7.161, 16.567], [5.184, 1.095, 16.443], [10.108, 6.084, 15.562], [4.219, 3.078, 17.493], [5.652, 7.977, 18.774], [8.6, 5.654, 16.442], [0.606, 2.001, 12.653], [7.471, 1.473, 15.098], [7.844, 4.328, 15.58], [0.593, 3.258, 13.911], [8.216, 2.698, 16.244], [9.539, 7.694, 13.585], [0.499, 6.94, 20.117], [4.53, 0.342, 13.29], [3.601, 0.324, 11.814], [3.588, 9.699, 16.753], [7.713, 6.93, 19.627], [4.196, 4.456, 14.926], [2.496, 9.472, 15.387], [1.742, 3.133, 15.254], [0.224, 8.393, 19.07], [1.953, 1.233, 17.883]]}, "structure_after_r2SCAN": {"cell_angstrom": [10.5, 10.5, 29.0], "elements": "O O Si O O O O Si O O O Si O O O Si O Si Si O O O O O O O Si O Si Si O O O Si O O Si O Si O Si O O O O Si O O Si O Si O O O O Si O O Si O O Si Si O O Si Si O Si Si O O O Hf O Hf O Hf Hf Hf Hf Hf O O O O O Hf O O O O O O O Hf O Hf O Hf O Hf O O Hf O Hf O Hf O O O Hf O O O O Hf O O O O O Hf O Hf Hf O O O Hf O Hf O O O O Hf O Hf O O O O O Sr O O O Ge O O O Ge Ge Sr O Ge O O O O Ge O Ge O", "tags": "0111011001111001111101001101100101010000011001100000110001111011000011011112221212222212111212112221222111221211112221221212112112111111222221211111111111111111111111", "positions_angstrom": [[8.967, 6.445, 8.184], [9.225, 0.206, 13.227], [2.29, 4.337, 11.89], [4.64, 6.844, 9.735], [9.405, 0.626, 8.07], [8.27, 5.922, 12.617], [9.29, 5.074, 10.321], [9.169, 3.607, 6.315], [5.308, 5.463, 5.356], [4.374, 1.714, 14.275], [7.858, 8.689, 12.28], [6.662, 8.26, 11.4], [3.015, 8.135, 11.604], [7.286, 8.563, 7.947], [1.901, 3.538, 7.596], [10.432, 0.596, 12.169], [1.077, 9.91, 11.971], [2.087, 4.371, 8.971], [8.94, 0.112, 9.498], [2.596, 9.723, 9.687], [4.008, 9.13, 7.436], [3.71, 4.597, 9.017], [6.119, 5.39, 7.788], [0.86, 5.498, 8.857], [5.821, 9.469, 10.608], [6.932, 4.324, 10.848], [3.455, 10.267, 8.432], [5.715, 3.566, 12.968], [2.551, 9.648, 11.3], [6.698, 5.622, 6.237], [3.082, 10.198, 5.274], [9.765, 0.774, 10.693], [2.336, 0.606, 7.608], [7.773, 0.975, 13.486], [7.866, 4.524, 5.89], [1.028, 4.579, 12.921], [9.377, 0.523, 6.443], [7.292, 7.122, 5.881], [1.704, 3.716, 5.994], [3.676, 7.601, 5.141], [1.979, 0.696, 6.013], [6.339, 0.173, 13.172], [5.487, 7.298, 12.027], [3.804, 6.419, 7.32], [4.608, 0.813, 8.954], [4.35, 3.284, 13.756], [7.386, 0.547, 9.476], [8.884, 2.026, 5.99], [8.414, 7.812, 8.858], [9.402, 3.874, 7.9], [4.685, 5.792, 8.512], [0.396, 0.261, 5.865], [1.81, 3.751, 10.446], [3.19, 3.24, 12.637], [2.661, 4.949, 5.431], [9.754, 5.168, 8.805], [0.123, 4.007, 5.632], [1.618, 7.884, 15.162], [6.594, 3.01, 11.761], [3.245, 5.641, 11.689], [7.506, 7.112, 10.22], [7.172, 8.71, 6.313], [7.986, 5.547, 11.149], [5.769, 1.865, 10.945], [8.358, 9.813, 5.944], [4.127, 9.036, 5.82], [3.829, 6.07, 5.738], [2.122, 2.226, 5.437], [4.077, 6.962, 11.279], [5.859, 0.526, 10.019], [5.762, 9.239, 5.647], [9.288, 8.98, 9.502], [7.266, 4.189, 20.135], [5.956, 2.916, 18.953], [1.405, 0.064, 15.292], [4.067, 9.111, 22.308], [0.566, 5.23, 23.788], [2.314, 1.274, 23.412], [4.088, 4.626, 16.846], [7.563, 3.867, 22.318], [5.917, 5.916, 19.813], [2.316, 6.526, 23.416], [9.306, 5.277, 21.837], [7.568, 7.674, 23.843], [9.303, 0.026, 21.825], [0.565, 7.672, 23.839], [3.915, 9.439, 19.896], [0.565, 3.864, 22.314], [0.879, 9.388, 20.17], [1.783, 8.082, 18.001], [7.383, 1.375, 19.751], [5.818, 7.996, 22.028], [10.14, 6.8, 17.935], [2.314, 5.276, 21.833], [0.58, 4.133, 20.192], [1.35, 6.528, 16.651], [7.563, 2.422, 23.841], [7.565, 9.113, 22.308], [9.312, 2.75, 22.025], [9.498, 5.35, 19.621], [9.314, 7.996, 22.024], [0.564, 9.112, 22.31], [7.56, -0.02, 23.783], [2.145, 4.872, 17.726], [7.748, 8.156, 18.151], [9.523, 9.253, 18.469], [9.311, 1.276, 23.411], [5.814, 2.75, 22.027], [2.2, 0.54, 19.759], [5.817, 5.278, 21.835], [4.708, 1.368, 19.478], [7.668, 9.319, 20.224], [0.92, 1.591, 16.418], [3.766, 6.563, 19.66], [4.067, -0.023, 23.781], [2.317, 2.747, 22.022], [0.566, 2.42, 23.834], [9.172, 0.459, 19.694], [5.812, 0.027, 21.823], [4.066, 7.671, 23.839], [9.938, 2.558, 15.016], [2.316, 7.997, 22.024], [5.677, 4.956, 18.111], [5.817, 6.526, 23.421], [3.923, 9.448, 14.177], [2.375, 5.094, 19.785], [5.813, 1.272, 23.411], [6.971, 2.39, 17.356], [4.071, 4.032, 20.178], [0.557, -0.021, 23.781], [5.917, -0.189, 19.686], [9.151, 4.46, 17.876], [3.885, 8.034, 18.22], [6.65, 9.844, 17.815], [9.546, 1.546, 17.272], [0.412, 1.355, 19.98], [7.562, 5.23, 23.799], [9.314, 6.527, 23.42], [4.062, 2.419, 23.841], [4.065, 3.863, 22.315], [2.312, 0.024, 21.828], [7.859, 2.243, 12.448], [4.065, 5.229, 23.79], [3.553, 6.682, 16.734], [7.91, 6.965, 16.478], [5.325, 0.852, 16.414], [10.301, 5.787, 15.53], [4.396, 2.841, 17.441], [5.811, 7.715, 18.761], [8.793, 5.406, 16.425], [0.681, 1.929, 12.643], [7.582, 1.322, 15.054], [7.934, 4.129, 15.585], [0.7, 3.145, 13.94], [8.358, 2.494, 16.238], [9.325, 7.59, 13.835], [0.599, 6.68, 20.145], [4.584, 0.273, 13.277], [3.641, 0.261, 11.812], [3.692, 9.482, 16.774], [7.884, 6.663, 19.569], [4.267, 4.369, 14.908], [2.616, 9.304, 15.392], [1.882, 2.968, 15.24], [0.365, 8.092, 19.056], [2.084, 1.035, 17.888]]}, "run_times": ["melt and quench of 2 cells with the learned potential PET-MAD, 64 runs (166 atoms): 2,012 to 7,295 s each on 4 vCPUs (AMD EPYC, Intel Xeon).", "r²SCAN relaxation, 128 runs (166 atoms): 103 to 1,021 s each on 16 vCPUs (AMD EPYC, Intel Xeon).", "HSE06 single point, 4 runs (166 atoms): 735 to 802 s each on 16 vCPUs (AMD EPYC, Intel Xeon)."]}